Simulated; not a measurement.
{"formula": "PtAs2", "space_group": "Pa-3", "property": "the band gap in the modified Becke–Johnson potential, a semilocal stand-in for a hybrid", "method": {"name": "the mBJ potential, starting from the crystal as relaxed in r²SCAN", "program": "VASP 6.6.1", "run_in": "mBJ", "in_general": "Tran and Blaha's potential (2009) is made for gaps. It is self-consistent on the ground state's structure and magnetic order, without spin–orbit coupling. In our tests against measured gaps, it erred by 0.2 eV without bias for 29 common s–p semiconductors, where r²SCAN was 0.55 too low. mBJ averaged 0.7 too low for wide-gap insulators, 0.4 for empty d shells and 1.3 for copper(I). Open d shells can be far off. VASP gives the potential and its levels, and our own scripts find the band edges.", "caveats": ["The authors of mBJ fitted its two parameters to the measured band gaps of 23 solids, and this crystal may have been among them."]}, "values": {"band_gap_in_mBJ_in_eV": 0.35, "excess_of_the_least_direct_gap_over_the_band_gap_in_mBJ_in_eV": 0.72}, "structure": {"cell": {"a": 6.009}, "sites": [["Pt", "4a", 0, 0, 0], ["As", "8c", 0.384, 0.384, 0.384]], "relaxed_in": "r²SCAN", "starting_structure": "a measured one from the Crystallography Open Database"}, "notes_on_the_results": {"notes": ["Band gap in mBJ, by VASP, on the structure that r²SCAN gave: 0.35 eV, indirect, from a point near k = (0.37, 0.37, 0) to R. The least direct gap is 1.08 eV, at R. Here k is in the reciprocal axes of the conventional cell.", "The potential's strength c, which follows from the cell's mean of |∇ρ|/ρ, is 1.23. Becke and Johnson's own potential has c = 1.", "Band gap in r²SCAN itself, by our DFT code in the ground state: 0.36 eV, indirect, from a point near k = (0.37, 0.37, 0) to R."]}, "run_times": {"this_calculation": ["VASP, mBJ ground state and band-edge search (12 atoms, 5×5×5 k-mesh): 2.0 min on 16 vCPUs (AMD EPYC)."]}}